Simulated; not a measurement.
{"material": "amorphous SiO₂/largely crystalline HfO₂ with an oxide layer of 75% Ti and 25% Mg", "family": "dipole layers between amorphous silica and largely crystalline hafnia", "design": {"dopant": "Mg", "codopant": "Ti", "share": 75}, "added_cations_1e14_per_cm2": {"Mg": 1.81, "Ti": 5.44}, "method": "Learned potentials made this structure. NEP89 quenched the two films, and PET-MAD relaxed them, and then, with every mass set to 25 u, melted the middle of the stack at 5000 K, held it at 3200 K for 4.5 ps, cooled it to 1400 K in 9 ps and then to 100 K, and relaxed it. r²SCAN at 500 eV (PAW, Γ point, dipole correction) then relaxed it for up to 12 steps, towards 0.12 eV/Å. Atoms tagged 0 stayed where the potentials put them, and those tagged 2 moved as one body. The undoped stacks' and crystalline oxides' values were calculated beforehand in the DFT code, with the same PAW files. A threshold shift is the vacuum step of a blank, which is the same stack with a layer of HfO₂, less this stack's.", "check_against_measurements": "This method missed its check: for six elements, differences between mean shifts were 0.32 V off, where 0.25 was allowed and predicting no change gives 0.44. That supports a large change's direction, and not its size. The other quantities are unchecked. Measured with Ti alone, in other stacks: about +0.25 V for 1 nm of its oxide (Maeng et al., Applied Physics Letters 96, 082905, 2010).", "limits": "There is no silicon channel, gate metal or fixed charge, and the layer was put at the interface by hand. The potentials have no explicit long-range electrostatics. PET-MAD's energies favour large dipoles more than r²SCAN's do, so it probably exaggerates differences between layers. The slab's free faces can set its gap. The melt's height is fixed by an assumed volume for each oxide, which the added thickness mostly repeats.", "note": "This is one small glass. Its step scatters from glass to glass by 0.6 to 1.2 V, depending on the layer, so only the mean of many is a prediction. A state's shares are as the DFT code divides it among the atoms, and another division would give other shares.", "zero_of_the_shifts": "The blank only adds HfO₂ to HfO₂, which should shift nothing, yet its vacuum step lies 0.26 ± 0.05 V from that of the stack with no layer, for an unknown cause. So the zero of these shifts is unsure by about that much, and those from the blank were mostly more negative than the measured ones. This layer's mean shift is negative from the blank and positive from the stack with no layer, so the calculation doesn't show which way it moves a threshold.", "threshold_shift_of_all_cells_V": {"mean": -0.209, "standard_error": 0.064, "cells": 125, "mean_from_the_stack_with_no_layer": 0.057}, "r2SCAN": {"vacuum_step_hafnia_less_silica_eV": -2.146, "slab_gap_eV": 2.934, "highest_filled_state_shares": {"O": 0.94, "Si": 0.04, "Hf": 0.0, "Ti": 0.0, "Mg": 0.01}, "lowest_empty_state_shares": {"O": 0.19, "Si": 0.01, "Hf": 0.01, "Ti": 0.8, "Mg": 0.0}, "threshold_shift_V": 0.856, "largest_force_left_eV_per_angstrom": 2.941, "dopants": {"Mg": {"effective_coordination_number": 3.9, "oxygen_bond_angstrom": 1.955, "share_of_its_oxygens_on_Si": 0.43, "share_of_its_oxygens_on_Hf": 0.43}, "Ti": {"effective_coordination_number": 4.52, "oxygen_bond_angstrom": 1.893, "share_of_its_oxygens_on_Si": 0.41, "share_of_its_oxygens_on_Hf": 0.55}}, "Si_O_Si_bridges": 40, "oxygens_on_one_Si": 16, "O_O_bonds": 0}, "structure_from_the_learned_potentials": {"cell_angstrom": [10.5, 10.5, 29.0], "elements": "O Si O Si O O O Si Si Si Si O O O O O O O Si O O O O O O O O Si Si O O O Si Si Si Si O O O O O Si O Si Si O O Si O O O Si Si Si O O Si O O O O O O O O O O Si Si O O Si O O O Hf Hf O O O O Hf Hf O O Hf O O O Hf Hf O Hf O O O O O O Hf Hf Hf O Hf Hf O O O O O O O O O Hf Hf Hf O O O O Hf Hf O O O Hf O O Hf O Hf Hf O Hf O O O O Hf O O O O Ti O Mg O O O O O O Ti Ti O Ti O O O O Ti Ti Mg O O", "tags": "0001110010001000011100110010001011000011000011100001111111001111101111101221112211222212211111211122221112111111111222212222221111212121221222221111111111111111111111", "positions_angstrom": [[5.39, 8.342, 5.907], [2.246, 3.444, 5.991], [2.34, 6.485, 7.975], [9.544, 10.442, 11.911], [9.178, 5.048, 10.8], [7.987, 8.853, 18.199], [1.194, 2.421, 5.274], [0.856, 8.887, 6.49], [7.889, 4.272, 10.129], [4.861, 2.137, 6.606], [2.404, 6.354, 6.346], [0.125, 1.775, 7.599], [7.056, 0.271, 10.098], [1.341, 10.381, 6.052], [5.27, 7.155, 8.223], [6.27, 3.005, 6.618], [5.158, 4.375, 8.466], [3.306, 3.678, 10.064], [1.863, 1.031, 11.185], [2.964, 5.947, 18.077], [3.773, 2.955, 5.699], [7.704, 4.504, 8.501], [9.538, 1.938, 15.003], [2.485, 8.13, 10.127], [3.962, 6.274, 5.977], [1.108, 8.76, 8.087], [9.503, 9.77, 10.433], [6.443, 4.4, 7.47], [5.823, 9.786, 6.521], [7.312, 9.922, 5.932], [8.352, 6.538, 12.923], [1.628, 7.661, 5.751], [3.581, 8.755, 11.131], [7.264, 5.376, 12.581], [0.986, 2.712, 8.579], [5.941, 8.342, 9.078], [6.418, 5.698, 6.478], [5.719, 9.681, 8.15], [0.557, 0.596, 12.006], [5.856, 0.98, 12.405], [4.353, 1.982, 8.157], [0.433, 1.247, 6.095], [5.031, 0.62, 6.047], [8.786, 10.09, 6.485], [6.943, 1.498, 11.178], [5.036, 8.61, 10.41], [0.044, 9.674, 15.232], [1.553, 7.498, 8.989], [9.752, 8.802, 6.222], [9.444, 0.815, 5.633], [1.853, 4.984, 5.656], [2.757, 3.903, 11.566], [0.202, 5.078, 10.324], [7.547, 7.545, 19.089], [1.283, 4.596, 11.433], [3.189, 10.331, 14.604], [10.138, 0.7, 15.815], [5.556, 2.4, 10.466], [0.121, 3.906, 9.226], [8.699, 10.322, 8.1], [7.521, 8.291, 9.403], [6.802, 5.107, 11.044], [5.961, 5.821, 13.393], [0.466, 6.563, 9.738], [1.532, 1.671, 9.751], [2.088, 3.343, 7.59], [3.651, 4.673, 12.576], [8.186, 9.803, 9.515], [4.646, 3.078, 9.342], [7.947, 2.739, 10.585], [1.53, 4.579, 16.311], [5.295, 6.881, 6.621], [6.131, 7.624, 19.868], [7.774, 0.626, 23.722], [7.446, 9.376, 21.909], [4.625, 2.521, 19.588], [7.14, 0.667, 18.302], [9.932, 7.189, 15.589], [10.215, 0.631, 23.671], [4.917, 9.382, 21.713], [8.29, 2.34, 18.092], [1.89, 4.17, 18.393], [1.084, 4.126, 22.198], [2.523, 4.125, 23.724], [4.964, 7.63, 23.671], [8.92, 5.876, 23.298], [5.566, 5.418, 17.901], [7.774, 4.126, 23.726], [2.197, 2.376, 21.91], [9.63, 2.391, 19.604], [4.635, 9.58, 19.506], [3.494, 0.707, 19.737], [7.152, 4.141, 18.045], [6.08, 0.628, 20.087], [2.524, 0.625, 23.724], [5.886, 2.345, 18.069], [1.175, 0.857, 16.403], [8.69, 0.503, 19.73], [7.446, 2.377, 21.911], [3.668, 5.875, 23.299], [3.669, 9.374, 23.298], [6.334, 4.127, 22.199], [3.121, 2.565, 18.036], [9.775, 5.818, 19.691], [9.849, 9.366, 19.689], [2.196, 9.376, 21.909], [6.023, 4.124, 20.042], [7.519, 3.948, 13.412], [0.759, 0.463, 19.949], [0.57, 2.518, 18.268], [4.648, 2.633, 14.337], [2.671, 9.654, 17.669], [8.924, 0.166, 16.798], [8.02, 6.199, 18.357], [1.959, 0.976, 18.352], [1.083, 0.626, 22.198], [8.92, 2.376, 23.299], [10.215, 4.131, 23.668], [10.169, 2.383, 21.714], [0.833, 7.691, 20.071], [7.775, 7.626, 23.723], [1.084, 7.626, 22.196], [8.919, 9.376, 23.298], [2.524, 7.624, 23.722], [10.168, 9.385, 21.712], [10.168, 5.885, 21.712], [4.584, 5.856, 19.492], [2.178, 7.76, 16.09], [8.661, 4.168, 19.703], [1.908, 7.714, 18.31], [2.196, 5.875, 21.909], [4.156, 1.135, 13.263], [6.334, 7.626, 22.198], [3.587, 7.828, 19.511], [6.333, 0.625, 22.197], [0.718, 4.276, 20.079], [7.447, 5.875, 21.912], [10.215, 7.631, 23.669], [3.431, 4.21, 19.845], [3.669, 2.375, 23.3], [4.919, 2.382, 21.715], [4.964, 4.13, 23.671], [4.965, 0.628, 23.67], [4.918, 5.885, 21.714], [8.605, 3.565, 14.959], [4.336, 5.416, 15.086], [4.15, 6.401, 13.199], [0.409, 6.026, 18.046], [8.743, 7.64, 20.216], [3.609, 8.086, 12.554], [9.044, 4.368, 16.749], [3.087, 10.407, 11.345], [5.597, 9.919, 17.869], [5.534, 4.246, 14.548], [9.027, 7.827, 13.965], [2.624, 2.237, 12.113], [10.392, 5.379, 16.123], [9.903, 4.685, 14.472], [6.819, 3.888, 15.871], [7.928, 8.601, 15.188], [8.333, 0.938, 12.18], [9.148, 8.752, 16.551], [2.06, 9.593, 15.768], [2.942, 5.925, 16.13], [9.539, 9.124, 12.879], [0.126, 8.836, 17.884]]}, "structure_after_r2SCAN": {"cell_angstrom": [10.5, 10.5, 29.0], "elements": "O Si O Si O O O Si Si Si Si O O O O O O O Si O O O O O O O O Si Si O O O Si Si Si Si O O O O O Si O Si Si O O Si O O O Si Si Si O O Si O O O O O O O O O O Si Si O O Si O O O Hf Hf O O O O Hf Hf O O Hf O O O Hf Hf O Hf O O O O O O Hf Hf Hf O Hf Hf O O O O O O O O O Hf Hf Hf O O O O Hf Hf O O O Hf O O Hf O Hf Hf O Hf O O O O Hf O O O O Ti O Mg O O O O O O Ti Ti O Ti O O O O Ti Ti Mg O O", "tags": "0001110010001000011100110010001011000011000011100001111111001111101111101221112211222212211111211122221112111111111222212222221111212121221222221111111111111111111111", "positions_angstrom": [[5.39, 8.342, 5.907], [2.246, 3.444, 5.991], [2.34, 6.485, 7.975], [9.838, 10.536, 11.856], [9.153, 5.074, 10.822], [8.291, 10.47, 17.877], [1.194, 2.421, 5.274], [0.856, 8.887, 6.49], [7.786, 4.492, 10.144], [4.861, 2.137, 6.606], [2.404, 6.354, 6.346], [0.125, 1.775, 7.599], [7.156, 0.462, 10.175], [1.341, 10.381, 6.052], [5.27, 7.155, 8.223], [6.27, 3.005, 6.618], [5.158, 4.375, 8.466], [3.096, 3.962, 9.818], [2.079, 1.061, 11.023], [3.303, 7.592, 17.776], [3.773, 2.955, 5.699], [7.704, 4.504, 8.501], [10.007, 3.688, 14.786], [2.478, 8.0, 10.184], [3.962, 6.274, 5.977], [1.108, 8.76, 8.087], [9.516, 9.821, 10.459], [6.443, 4.4, 7.47], [5.823, 9.786, 6.521], [7.312, 9.922, 5.932], [7.809, 7.702, 12.571], [1.628, 7.661, 5.751], [3.575, 8.772, 11.106], [7.126, 6.222, 12.31], [0.986, 2.712, 8.579], [5.941, 8.342, 9.078], [6.418, 5.698, 6.478], [5.719, 9.681, 8.15], [0.794, 0.683, 11.863], [6.264, 1.289, 12.586], [4.353, 1.982, 8.157], [0.433, 1.247, 6.095], [5.031, 0.62, 6.047], [8.786, 10.09, 6.485], [7.239, 1.557, 11.391], [5.042, 8.53, 10.427], [0.213, 11.311, 14.91], [1.553, 7.498, 8.989], [9.752, 8.802, 6.222], [9.444, 0.815, 5.633], [1.853, 4.984, 5.656], [2.609, 3.968, 11.353], [0.135, 5.147, 10.251], [7.866, 9.201, 18.814], [1.216, 4.797, 11.417], [3.428, 11.751, 14.301], [10.404, 2.327, 15.533], [5.038, 2.541, 10.752], [0.121, 3.906, 9.226], [8.699, 10.322, 8.1], [7.508, 8.383, 9.474], [6.804, 5.63, 10.814], [5.683, 6.295, 13.018], [0.347, 6.605, 9.606], [1.648, 1.65, 9.604], [2.088, 3.343, 7.59], [3.616, 4.534, 12.449], [8.194, 9.877, 9.544], [4.466, 3.15, 9.33], [7.561, 3.019, 10.735], [1.824, 6.235, 16.045], [5.295, 6.881, 6.621], [6.45, 9.289, 19.607], [8.069, 2.301, 23.474], [7.741, 11.051, 21.66], [4.91, 4.135, 19.337], [7.434, 2.3, 18.04], [10.145, 8.773, 15.579], [10.51, 2.306, 23.423], [5.212, 11.057, 21.464], [8.586, 3.974, 17.892], [2.229, 5.814, 18.149], [1.378, 5.8, 21.949], [2.818, 5.799, 23.475], [5.259, 9.305, 23.422], [9.214, 7.551, 23.049], [5.906, 7.081, 17.631], [8.069, 5.8, 23.478], [2.491, 4.051, 21.661], [9.959, 3.986, 19.36], [4.934, 11.22, 19.265], [3.773, 2.341, 19.484], [7.481, 5.788, 17.929], [6.363, 2.299, 19.837], [2.819, 2.3, 23.475], [6.172, 3.997, 17.836], [1.426, 2.413, 16.167], [8.983, 2.11, 19.447], [7.741, 4.052, 21.662], [3.963, 7.55, 23.05], [3.964, 11.049, 23.049], [6.628, 5.802, 21.95], [3.422, 4.188, 17.784], [10.073, 7.452, 19.474], [10.172, 10.988, 19.391], [2.491, 11.051, 21.661], [6.329, 5.787, 19.802], [7.83, 5.104, 13.326], [1.04, 2.152, 19.692], [0.891, 4.174, 18.018], [5.425, 3.541, 14.111], [2.971, 11.268, 17.404], [9.102, 1.84, 16.423], [8.338, 7.801, 18.175], [2.254, 2.596, 18.082], [1.377, 2.301, 21.95], [9.215, 4.051, 23.051], [10.51, 5.806, 23.419], [10.464, 4.058, 21.465], [1.144, 9.367, 19.815], [8.069, 9.3, 23.474], [1.378, 9.301, 21.947], [9.214, 11.05, 23.05], [2.818, 9.299, 23.473], [10.462, 11.06, 21.463], [10.462, 7.56, 21.464], [4.9, 7.528, 19.208], [2.432, 9.337, 15.838], [8.994, 5.777, 19.542], [2.21, 9.366, 18.035], [2.491, 7.549, 21.66], [4.591, 2.296, 12.871], [6.628, 9.301, 21.949], [3.889, 9.47, 19.257], [6.628, 2.3, 21.948], [1.055, 5.948, 19.834], [7.741, 7.55, 21.663], [10.51, 9.306, 23.42], [3.755, 5.863, 19.579], [3.964, 4.05, 23.051], [5.213, 4.056, 21.466], [5.259, 5.805, 23.422], [5.259, 2.302, 23.421], [5.212, 7.559, 21.465], [8.9, 5.171, 14.878], [4.256, 6.114, 14.973], [3.777, 6.411, 13.017], [0.746, 7.671, 17.853], [9.044, 9.31, 19.96], [3.489, 8.256, 12.607], [9.471, 5.914, 16.66], [3.197, 10.409, 11.031], [5.889, 11.559, 17.634], [5.779, 5.247, 14.616], [8.925, 8.452, 13.955], [2.635, 2.375, 11.861], [10.717, 7.034, 16.048], [9.826, 6.664, 14.268], [7.253, 5.458, 15.778], [8.034, 9.8, 14.95], [8.73, 1.153, 12.162], [9.3, 10.377, 16.115], [2.277, 11.14, 15.493], [3.341, 7.531, 15.8], [10.097, 9.348, 12.955], [0.416, 10.509, 17.589]]}, "run_times": ["melt and quench of 2 cells with the learned potential PET-MAD, 64 runs (166 atoms): 2,293 to 5,733 s each on 4 vCPUs (AMD EPYC, Intel Xeon).", "r²SCAN relaxation, 127 runs (166 atoms): 90 to 1,188 s each on 16 vCPUs (AMD EPYC, Intel Xeon).", "HSE06 single point, 4 runs (166 atoms): 429 to 590 s each on 16 vCPUs (AMD EPYC)."]}